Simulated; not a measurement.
{"formula": "YCu2Zn2", "space_group": "P4/nmm", "property": "electric field gradients and quadrupole couplings", "method": {"name": "r²SCAN", "program": "dft", "known_error": "In our tests on 74 crystals, 83 quadrupole couplings of various elements lay typically 10% from the measured ones, and within 25% four times in five, though small ones can be far off."}, "notes": ["The gradients are for atoms at rest. Vzz is the tensor's principal value of largest size. A coupling is the size of eQVzz/h, for the isotope's tabulated quadrupole moment Q (Stone, IAEA, INDC(NDS)-0833, 2021). A site's number counts its element's sites in the structure's order."], "caution": "Some of these results are doubtful; see the notes after them.", "values": {"sites": {"Y": {"Vzz_1e21_V_per_m2": 4.28, "asymmetry": 0.0}, "Cu1": {"Vzz_1e21_V_per_m2": -1.36, "asymmetry": 0.0, "Vzz_axis": "along c", "isotope": "63Cu", "quadrupole_coupling_size_MHz": 7.26, "highest_NQR_line_MHz": 3.63}, "Cu2": {"Vzz_1e21_V_per_m2": -1.16, "asymmetry": 0.0, "Vzz_axis": "along c (towards a neighbouring Zn)", "isotope": "63Cu", "quadrupole_coupling_size_MHz": 6.16, "highest_NQR_line_MHz": 3.08}, "Zn1": {"Vzz_1e21_V_per_m2": -3.76, "asymmetry": 0.0, "isotope": "67Zn", "quadrupole_coupling_size_MHz": 11.1, "highest_NQR_line_MHz": 3.33}, "Zn2": {"Vzz_1e21_V_per_m2": -2.17, "asymmetry": 0.0, "isotope": "67Zn", "quadrupole_coupling_size_MHz": 6.4, "highest_NQR_line_MHz": 1.92}}}, "structure": {"origin_choice": 2, "cell": {"a": 3.933, "c": 10.746}, "sites": [["Y", "2c", 0.25, 0.25, 0.2524], ["Cu", "2a", 0.75, 0.25, 0], ["Cu", "2c", 0.25, 0.25, 0.6413], ["Zn", "2b", 0.75, 0.25, 0.5], ["Zn", "2c", 0.25, 0.25, 0.866]], "relaxed_in": "r²SCAN", "starting_structure": "a calculated one from the Alexandria database"}, "ground_state": {"method": "r²SCAN", "program": "dft", "energy_above_hull_meV_per_atom": 67, "magnetic_order": "none"}, "notes_on_the_results": {"notes": ["By Löwdin's projections, Cu1's d orbitals hold 9.79 electrons, and dxy + dx²−y² − (dxz + dyz)/2 − dz² is +0.01, with z along the axis of Vzz; Cu2's d orbitals hold 9.77 electrons, and dxy + dx²−y² − (dxz + dyz)/2 − dz² is −0.01, with z along the axis of Vzz. These counts move charge from anions to cations, so they compare only between sites with like neighbours, and to about 0.03 electron. A positive imbalance makes Vzz more positive, but uneven p orbitals, which aren't counted, often outweigh it.", "At Y, Zn1 and Zn2, a coarser mesh of k-points may change the gradient by up to a quarter, or by 0.04 × 10²¹ V/m² where it is small."]}, "run_times": {"this_property": ["r²SCAN single point with electric field gradients (10 atoms, 2,420 k-points): 31 s on 16 vCPUs (Intel Xeon).", "r²SCAN single point with electric field gradients (10 atoms, 1,152 k-points): 62 s on 4 vCPUs (Intel Xeon).", "r²SCAN single point (10 atoms, 576 k-points): 66 s on 4 vCPUs (Intel Xeon).", "Together these used 17 vCPU-minutes."]}}